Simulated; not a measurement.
{"formula": "Sr3P4", "space_group": "Fdd2", "property": "self-trapping of a carrier as a small polaron", "of": {"carrier": "hole"}, "method": {"name": "r²SCAN+rVV10 supercell at one k-point, searched from several distortions in PBEsol, with the carrier's self-interaction avoided by taking its energy from an orbital of the distorted, neutral cell and its forces from a run with a twentieth of it, and corrected for the cell's size", "program": "VASP 6.6.1, with our DFT code for the permittivities, and pydefect 0.10.1 for the correction", "known_error": "In 34 cases in oxides and halides, of which only three were free holes, it agreed with measurement on whether a carrier traps itself."}, "caution": "Some of these results are doubtful; see the notes after them.", "structure": {"cell": {"a": 14.26, "b": 17.33, "c": 5.833}, "sites": [["Sr", "8a", 0, 0, 0], ["Sr", "16b", 0.0022, 0.1684, 0.5048], ["P", "16b", 0.0808, 0.4988, 1.002], ["P", "16b", 0.0915, 0.1726, 0.9948]], "relaxed_in": "r²SCAN+rVV10", "starting_structure": "a measured one from the Crystallography Open Database"}, "values": {"trapping_energy_eV": null}, "ground_state": {"method": "r²SCAN+rVV10", "program": "our DFT code", "energy_above_hull_meV_per_atom": 0, "magnetic_order": "none"}, "notes_on_the_results": {"notes": ["The supercell has 56 atoms, and its images lie 11.7 Å apart. In that cell, at one mean-value k-point, away from Γ, VASP relaxed seven starting distortions with PBEsol, and then with r²SCAN+rVV10 the lowest that stayed localised and the likeliest that didn't. In r²SCAN+rVV10, at that k-point, the undistorted cell's highest filled orbital is 86% on P and 14% on Sr, counting only what lies within spheres about the atoms. The hole's level is the energy of the highest filled orbital of the distorted, neutral cell.", "The numbers below aren't settled, and the hole may not be trapped at all, since it is spread over many atoms, and bound only by the correction for the cell's size.", "The hole may trap itself, but gains only 0.05 eV over a free one at the valence-band top, which is within this method's error. Its level lies 0.41 eV above that edge, and the distortion costs 0.36 eV of that. In this small cell the hole is on the verge of spreading out, so these numbers are for the lowest-energy structure in which it stayed localised. The true polaron may be a little wider, with a slightly different energy, and its level's depth is less certain than usual.", "17% of its orbital is on one P, with 45% in all on three more P nearby. The first P's 2 bonds to P, of 2.23 to 2.30 Å, shorten by between 0.05 and 0.07 Å, and its 6 bonds to Sr, of 3.10 to 3.19 Å, change by between −0.05 and +0.18 Å.", "These energies already include pydefect's correction for the cell's small size, mostly for the ions' polarisation beyond it. It lowers the hole's energy by 0.09 eV and deepens its level by 0.18 eV, but those parts depend on the supercell, and only the totals belong to the crystal. The correction uses a high-frequency permittivity of 7.3 to 9.6 by axis, and a static permittivity of 12.3 to 16.3 by axis.", "Starting from a distortion around Sr didn't leave the hole there in PBEsol.", "Hopping barrier: not settled, since hops are searched for in PBEsol, which doesn't hold the hole in this state.", "The remaining notes are on the crystal's structure and ground state.", "At its size, the gap in r²SCAN+rVV10 is typically 20 to 40% too narrow, by our tests, and can be under half the real one."]}, "run_times": {"this_property": ["Our DFT code, r²SCAN single point, 2 runs (14 atoms): 14 s (24 k-points) and 38 s (160 k-points) on 4 vCPUs (AMD EPYC).", "Our DFT code, r²SCAN single point with band energies (14 atoms, 24 k-points, bands at 45 k-points): 9 s on 16 vCPUs (AMD EPYC).", "Our DFT code, r²SCAN single point with band energies, 2 runs (14 atoms, 24 k-points): 17 s (bands at 15 k-points) and 23 s (bands at 26 k-points) on 4 vCPUs (AMD EPYC).", "Our DFT code, r²SCAN DFPT Γ-point phonons, permittivity and Born charges with their ground state (14 atoms, 81 k-points, further k-points of its own for the field's response): 76 s on 16 vCPUs (AMD EPYC).", "pydefect, finite-size charge corrections, 7 runs: 2 to 4 s each on 4 vCPUs (AMD EPYC), summing to 20 s."]}}